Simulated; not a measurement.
{"reaction": "[Ni(NH₂OH)₂(H₂O)₄]²⁺ + NH₂OH ⇌ [Ni(NH₂OH)₃(H₂O)₃]²⁺ + H₂O", "what": "Binding of NH₂OH, to give Ni(II) with 3 × hydroxylamine, at a net charge of +2", "ligand": {"name": "hydroxylamine", "as_a_neutral_molecule": "NH₂OH", "SMILES_without_its_movable_protons,_and_with_its_donors_numbered": "[NH2:1][O-:2]"}, "about": "An equilibrium in water at 25 °C and infinite dilution, of the sort that decides what wet etches, cleans and polishes dissolve and keep in solution. A complex here has one central atom, and is given in its lowest form found, with whatever number of bound waters that has. Ions and ligands are crossed to fill series, so many of these species would really precipitate, polymerise or react further, or form too slowly to be seen, and none of that is considered.", "series": ["Binding of NH₂OH, to give M(II) with 3 × hydroxylamine, at a net charge of +2", "Binding of L, with a charge of 0, to give Ni(II) with 3 × L, at a net charge of +2", "Binding of NH₂OH, to give Ni(II) with n × hydroxylamine, at a net charge of +2"], "method": {"solvent": "There are two models of the water, both inside a continuum. The fuller one gives each solute 12 explicit outer waters, beyond any that are bound to its centre. The other has no outer waters. The continuum has no hydrogen bonds, and hydrates small or highly charged ions too weakly, so without outer waters a reaction that neutralises charge is often too favourable by many powers of ten.", "structures": "The learned potential OrbMol-v2, with a cheap continuum and corrections from DFT, searched the number of bound waters, the donors, the protons' places, the shape and the conformation. The lowest forms were then relaxed in B3LYP-D4 by PySCF, in C-PCM water with SMD's radii, with def2-SVP on H to F, def2-TZVP on heavier atoms (less the main groups' f functions), and diffuse functions on N, chalcogens and halogens. They were ranked by their free energy in ωB97M-V, the main method, less 8 kJ/mol for each bound water, which is our estimate of its gain from outer waters. The lowest was given outer waters, as were any close second and any likely form with one or two more bound waters, which may last only among outer ones. The lowest of those was then taken, by that method and the potential's vibrations, or by DFT's own where those were in doubt. It's used in every method. The model with no outer waters uses the form from which that cluster was begun, which needn't be its own lowest. Except under its clusters, a species is described below as it is with no outer waters.", "outer_waters": "The learned potential searched about 250 arrangements of the outer waters on that form, and B3LYP-D4 relaxed the whole of the likeliest cluster in which the solute keeps its protons and ligands. Its vibrations are from one-sided differences of DFT's forces, less the potential's estimate of their anharmonic error. A solute X has the chemical potential of X(H₂O)₁₂, less that of (H₂O)₁₂ at a twelfth of the liquid's concentration. One minimum so stands for the liquid's many arrangements. Bound waters may come off as it relaxes, which leaves more than 12 outer ones, and those further ones are subtracted at water's own chemical potential. The solute's conformation isn't searched again among the waters, so it may keep an inner hydrogen bond that they would really open. A free ligand, or an ion with only water's ligands, usually has the mean of two or three independent searches. Any CCSD(T) value with outer waters is ωB97M-V's, plus what CCSD(T) changes in the reaction without them, in which each proton is for this counted as H₃O⁺ less H₂O. There is none if a species has another form among the waters.", "free_energies": "All methods share the terms for nuclear motion: a rigid rotor with B3LYP-D4's unscaled harmonic vibrations, from differences of its forces, with Grimme's free-rotor entropy for modes under about 100 cm⁻¹. Small imaginary wavenumbers, which waters' nearly free turns often give, count as real. The terms include the spin's multiplicity and the symmetry number, which for a complex and its clusters is that of its donors on the nearest ideal polyhedron, halved if it's chiral and its ligand isn't. A linear complex has the whole molecule's, if that is larger. Other forms, conformers and orbital degeneracy aren't counted. Solutes are at 1 mol/L, and water is the pure liquid.", "energies": "Final energies are single points by PySCF, in the def2-TZVPD basis with density fitting, in SMD's continuum of water at 25 °C, with SMD18's radii for Br and I and at least 2 Å for each metal. Elements past Kr have def2's scalar-relativistic core potentials, and there is no other relativity, no spin–orbit coupling and no counterpoise correction. The second continuum is C-PCM, with 1.2 times the van der Waals radii (1.32 Å for H, and at least 2.4 Å for metals) and no surface tensions. The values in a vacuum are on the same structures. There most ions with two or more negative charges don't bind their last electrons, which only the basis holds in. Open shells are unrestricted. Several fillings of the centre's open shell were tried where its levels lie close. ", "water": "With outer waters, a water molecule's chemical potential is the step from (H₂O)₁₂ to (H₂O)₁₃, by the means of about 16 searches of each. Without them, it's that of one molecule in the continuum, at 55.34 mol/L.", "properties": "Charges, spins and Wiberg's bond orders are of ωB97M-V's orbitals in SMD, in intrinsic atomic orbitals that are built on the free atoms' Hartree–Fock orbitals. The frontier levels are that calculation's too, where the lowest empty one is often a diffuse state, and the dipole is about the centre of mass.", "tests": "Of 464 species that were searched again with twice the starts, 13 came out over 14 kJ/mol lower with outer waters, which is 2.5 powers of ten in a constant, and 13 as much higher. The largest fall was 25 kJ/mol. Of 925 searches of outer waters on ions that had several, 1 ended over 25 kJ/mol above their middle one, or the lower of two. Such a stray is left out, but wouldn't be noticed in a complex with a ligand, which nearly always has only one. In 189 reactions with no outer waters, ωB97M-V/def2-QZVPPD was 2.9 kJ/mol from the main method on average (4.2% of their free energies' mean size). In 189 reactions with no outer waters, ωB97M-V by Psi4 was 0.9 kJ/mol from the main method on average (1.3% of their free energies' mean size).", "runs": "The runs below include those on rival forms, whose warnings needn't apply to the forms that are used."}, "results": [{"model": "with 12 outer waters", "equation": "[Ni(NH₂OH)₂(H₂O)₄]²⁺ + NH₂OH ⇌ [Ni(NH₂OH)₃(H₂O)₃]²⁺ + H₂O", "known_error": "Against 553 binding constants that were measured, or follow from measured constants, ωB97M-V's values with 12 outer waters were 2.5 powers of ten off on average (50% of their mean size), with a mean error of +1.8. The other methods' average misses were: PBE0-D3(BJ) 3.3, r²SCAN-D4 2.9, CCSD(T) 2.5 (on 131). Between like-charged cases that differ only in the ion or the ligand, the 2741 changes were off by 67% of their measured mean size, and 92% of the 1754 of a power of ten or more had the right sign. Within one oxidation state, the 2708 changes were off by 67% of their measured mean size, and 92% of the 1736 of a power of ten or more had the right sign. The check of ωB97M-V, whose marks were 2 powers of ten, 50% and 85%, was missed. For the 270 with a ligand that we class, like this one, as binding by one donor, the mean error was +0.3, with a standard deviation of 1.9. For the 78 with this case's charges, the mean error was +2.4, with a standard deviation of 1.8. For the 43 with this ion, the mean error was +3.4, with a standard deviation of 2.5. Too few have this ligand to give an error for those.", "scatter": "Independent searches of one solute's outer waters scatter by about 6 kJ/mol, which here is a standard deviation of about 1.5 in the value.", "log₁₀ K of binding": {"ωB97M-V": 3.5, "PBE0-D3(BJ)": 2.8, "r²SCAN-D4": 3.7}, "agreement": "The 3 methods agree in sign, and span 0.9, or 26% of ωB97M-V's value. They share the structures and the model of the water, whose errors aren't in that spread."}, {"model": "with no outer waters", "equation": "[Ni(NH₂OH)₂(H₂O)₄]²⁺ + NH₂OH ⇌ [Ni(NH₂OH)₃(H₂O)₃]²⁺ + H₂O", "known_error": "Against 553 binding constants that were measured, or follow from measured constants, ωB97M-V's values with no outer waters were 9.3 powers of ten off on average (185% of their mean size), with a mean error of +9.3. The other methods' average misses were: PBE0-D3(BJ) 10.0, r²SCAN-D4 10.1, LC-ωPBE-D3(BJ) 10.4, CCSD(T) 9.1 (on 188). Between like-charged cases that differ only in the ion or the ligand, the 2741 changes were off by 121% of their measured mean size, and 93% of the 1754 of a power of ten or more had the right sign. Within one oxidation state, the 2708 changes were off by 120% of their measured mean size, and 93% of the 1736 of a power of ten or more had the right sign. The check of ωB97M-V, whose marks were 2 powers of ten, 50% and 85%, was missed. For the 270 with a ligand that we class, like this one, as binding by one donor, the mean error was +6.9, with a standard deviation of 5.1. For the 78 with this case's charges, the mean error was +4.3, with a standard deviation of 3.5. For the 43 with this ion, the mean error was +9.3, with a standard deviation of 5.4. Too few have this ligand to give an error for those.", "log₁₀ K of binding": {"ωB97M-V": 2.6, "PBE0-D3(BJ)": 3.0, "r²SCAN-D4": 3.2, "LC-ωPBE-D3(BJ)": 3.4}, "agreement": "The 4 methods agree in sign, and span 0.8, or 31% of ωB97M-V's value. They share the structures and the model of the water, whose errors aren't in that spread.", "in_another_continuum": {"ωB97M-V in C-PCM": 2.0}}], "free_energy's_parts_kJ_per_mol": {"ωB97M-V energy in a vacuum": -38.1, "ωB97M-V SMD solvation": 5.6, "B3LYP-D4 nuclear motion, with spin and symmetry": 17.9, "total with no outer waters": -14.6, "ωB97M-V change to the model with outer waters": -5.5, "total with 12 outer waters": -20.1}, "species": [{"species": "[Ni(NH₂OH)₂(H₂O)₄]²⁺", "spin": "triplet", "spins_tried": ["triplet", "singlet"], "ωB97M-V_⟨S²⟩": 2.003, "coordination_number": 6, "shape": "octahedral", "opposite_each_other": ["H₂O and H₂O", "H₂O and amine N of NH₂OH", "H₂O and amine N of NH₂OH"], "bonds_to_the_centre": [{"donor": "amine N of NH₂OH", "B3LYP-D4_lengths_Å": [2.092, 2.093], "ωB97M-V_bond_orders": [0.22, 0.22]}, {"donor": "H₂O", "B3LYP-D4_lengths_Å": [2.106, 2.111, 2.111, 2.112], "ωB97M-V_bond_orders": [0.16, 0.16, 0.15, 0.15]}], "ωB97M-V_charges_e": {"Ni": 1.37, "NH₂OH, on average": 0.15, "H₂O, on average": 0.08}, "ωB97M-V_spin_on_the_centre": 1.75, "the_ligands'_movable_protons_are_on": {"O on N": 2}, "most_positive_proton": {"on": "O", "ωB97M-V_charge_e": 0.434, "B3LYP-D4_bond_length_Å": 0.971}, "ωB97M-V_levels_eV": {"highest filled": -10.316, "lowest empty": 0.504}, "ωB97M-V_dipole_D": 3.8, "ωB97M-V_SMD_solvation_energy_kJ_per_mol": -853.2, "B3LYP-D4_zero_point_energy_kJ_per_mol": 488.3, "symmetry_number": 2, "searched": {"relaxations by the learned potential": 1320, "constitutions ranked by DFT": 164, "forms that DFT began to relax": 22}, "its_clusters_with_outer_waters": [{"hydrogen_bonds_given_to_the_outer_waters": 8, "hydrogen_bonds_taken_from_them": 3, "ωB97M-V_charge_on_them_e": 0.45, "B3LYP-D4_bonds_to_the_centre_Å": {"amine N of NH₂OH": [2.092, 2.102], "H₂O": [2.11, 2.116, 2.124, 2.125]}, "ωB97M-V_chemical_potential_less_that_with_no_outer_waters_kJ_per_mol": -14.0}]}, {"species": "NH₂OH", "spin": "singlet", "the_ligands'_movable_protons_are_on": {"O on N": 1}, "most_positive_proton": {"on": "O", "ωB97M-V_charge_e": 0.421, "B3LYP-D4_bond_length_Å": 0.969}, "ωB97M-V_most_negative_donor's_charge_e": -0.55, "ωB97M-V_levels_eV": {"highest filled": -10.035, "lowest empty": 1.509}, "ωB97M-V_dipole_D": 0.78, "ωB97M-V_SMD_solvation_energy_kJ_per_mol": -21.9, "B3LYP-D4_zero_point_energy_kJ_per_mol": 104.1, "symmetry_number": 1, "searched": {"relaxations by the learned potential": 132, "constitutions ranked by DFT": 2, "forms that DFT began to relax": 3}, "its_clusters_with_outer_waters": [{"hydrogen_bonds_given_to_the_outer_waters": 2, "hydrogen_bonds_taken_from_them": 2, "ωB97M-V_charge_on_them_e": -0.06, "ωB97M-V_chemical_potential_less_that_with_no_outer_waters_kJ_per_mol": 6.5}, {"hydrogen_bonds_given_to_the_outer_waters": 2, "hydrogen_bonds_taken_from_them": 2, "ωB97M-V_charge_on_them_e": -0.05, "ωB97M-V_chemical_potential_less_that_with_no_outer_waters_kJ_per_mol": 9.8}, {"hydrogen_bonds_given_to_the_outer_waters": 1, "hydrogen_bonds_taken_from_them": 2, "ωB97M-V_charge_on_them_e": -0.06, "ωB97M-V_chemical_potential_less_that_with_no_outer_waters_kJ_per_mol": 15.2}]}, {"species": "[Ni(NH₂OH)₃(H₂O)₃]²⁺", "spin": "triplet", "spins_tried": ["triplet", "singlet"], "ωB97M-V_⟨S²⟩": 2.004, "coordination_number": 6, "shape": "octahedral", "opposite_each_other": ["H₂O and amine N of NH₂OH", "H₂O and amine N of NH₂OH", "H₂O and amine N of NH₂OH"], "bonds_to_the_centre": [{"donor": "amine N of NH₂OH", "B3LYP-D4_lengths_Å": [2.09, 2.096, 2.104], "ωB97M-V_bond_orders": [0.22, 0.22, 0.22]}, {"donor": "H₂O", "B3LYP-D4_lengths_Å": [2.126, 2.127, 2.131], "ωB97M-V_bond_orders": [0.15, 0.15, 0.15]}], "ωB97M-V_charges_e": {"Ni": 1.35, "NH₂OH, on average": 0.14, "H₂O, on average": 0.08}, "ωB97M-V_spin_on_the_centre": 1.72, "the_ligands'_movable_protons_are_on": {"O on N": 3}, "most_positive_proton": {"on": "O", "ωB97M-V_charge_e": 0.432, "B3LYP-D4_bond_length_Å": 0.971}, "ωB97M-V_levels_eV": {"highest filled": -10.239, "lowest empty": 0.572}, "ωB97M-V_dipole_D": 3.37, "ωB97M-V_SMD_solvation_energy_kJ_per_mol": -838.7, "B3LYP-D4_zero_point_energy_kJ_per_mol": 535.3, "symmetry_number": 3, "searched": {"relaxations by the learned potential": 528, "constitutions ranked by DFT": 64, "forms that DFT began to relax": 19}, "B3LYP-D4_harmonic_wavenumbers_cm⁻¹": "25 44 47 61 80 108 121 126 138 150 155 156 162 208 222 225 230 237 266 278 287 308 312 330 377 383 392 460 510 522 579 602 617 622 645 667 999 1000 1004 1202 1208 1211 1319 1325 1328 1387 1391 1395 1568 1572 1588 1603 1606 1610 3429 3431 3435 3510 3513 3518 3679 3692 3710 3712 3715 3748 3805 3805 3823", "B3LYP-D4_atoms_Å": "Ni 0.000 0.000 0.000; N 1.922 0.818 -0.254; O 2.132 1.176 -1.610; H 2.055 1.659 0.318; H 2.646 0.143 0.016; N 0.038 0.399 2.057; O 1.111 -0.293 2.674; H 0.152 1.402 2.241; H -0.837 0.101 2.503; N -0.888 1.836 -0.456; O -0.357 2.878 0.344; H -0.721 2.070 -1.442; H -1.905 1.811 -0.317; O -1.919 -0.917 0.124; O 0.789 -1.928 0.429; O -0.020 -0.482 -2.071; H 3.058 1.460 -1.707; H 1.050 -0.148 3.636; H -0.788 3.708 0.072; H -2.586 -0.429 0.634; H -1.876 -1.794 0.539; H 1.217 -1.873 1.303; H 1.480 -2.228 -0.183; H 0.808 -0.121 -2.440; H 0.002 -1.434 -2.255", "its_clusters_with_outer_waters": [{"hydrogen_bonds_given_to_the_outer_waters": 8, "hydrogen_bonds_taken_from_them": 6, "ωB97M-V_charge_on_them_e": 0.28, "B3LYP-D4_bonds_to_the_centre_Å": {"amine N of NH₂OH": [2.09, 2.105, 2.112], "H₂O": [2.124, 2.141, 2.142]}, "ωB97M-V_chemical_potential_less_that_with_no_outer_waters_kJ_per_mol": -18.0}], "the_first_cluster's_B3LYP-D4_atoms_Å": "Ni 0.000 0.000 0.000; N 1.908 0.828 -0.323; O 2.066 1.403 -1.615; H 2.035 1.582 0.363; H 2.682 0.169 -0.185; N 0.158 0.525 2.039; O 1.418 0.115 2.546; H 0.068 1.536 2.183; H -0.574 0.066 2.592; N -0.870 1.788 -0.646; O -1.057 2.783 0.351; H -0.305 2.201 -1.395; H -1.789 1.574 -1.045; O -1.998 -0.700 0.320; O 0.854 -1.870 0.598; O -0.218 -0.713 -1.988; H 2.620 2.228 -1.496; H 1.447 0.341 3.493; H -1.653 3.469 -0.068; H -2.465 -0.098 0.957; H -2.030 -1.616 0.675; H 1.488 -1.706 1.316; H 1.346 -2.336 -0.136; H 0.638 -0.788 -2.472; H -0.576 -1.636 -1.978; O -4.690 2.334 -0.336; H -5.595 2.679 -0.324; H -4.113 3.082 -0.624; O -2.793 4.187 -1.083; H -2.499 3.981 -2.015; H -2.917 5.147 -1.035; O -0.938 -3.336 -1.864; H -1.572 -3.756 -2.464; H -1.265 -3.504 -0.951; O -1.448 -3.314 0.849; H -0.535 -2.974 0.988; H -1.606 -3.986 1.529; O 1.882 -3.157 -1.507; H 0.977 -3.395 -1.796; H 2.144 -2.430 -2.110; O -2.094 0.702 -3.548; H -2.841 0.481 -2.938; H -1.335 0.252 -3.116; O -1.984 3.419 -3.525; H -1.970 2.424 -3.533; H -1.072 3.688 -3.716; O -3.126 1.322 1.745; H -2.383 1.922 1.537; H -3.822 1.624 1.119; O -3.938 -0.010 -1.643; H -3.276 -0.358 -1.008; H -4.270 0.812 -1.216; O 3.221 3.719 -1.021; H 4.137 3.695 -0.702; H 2.663 3.815 -0.211; O 2.308 -0.865 -3.107; H 2.415 -0.786 -4.066; H 2.450 0.035 -2.735; O 1.502 3.585 1.111; H 0.565 3.418 0.866; H 1.475 4.218 1.843"}], "run_times": ["a search by a learned potential (OrbMol-v2, with a cheap continuum), with single points by B3LYP-D4 in C-PCM water in PySCF, 2 runs (20 to 23 atoms): 348 to 359 s each on 16 vCPUs (AMD EPYC, Intel Xeon).", "relaxation of the likeliest forms by B3LYP-D4 in C-PCM water, in PySCF, 6 runs (20 to 25 atoms): 185 to 1,703 s each on 8 vCPUs (AMD EPYC, Intel Xeon).", "a search by a learned potential (OrbMol-v2, with a cheap continuum), with single points and forces by B3LYP-D4 in C-PCM water in PySCF, 6 runs (20 to 25 atoms): 268 to 747 s each on 16 vCPUs (AMD EPYC, Intel Xeon).", "a search by a learned potential (OrbMol-v2, with a cheap continuum), with single points by B3LYP-D4 in C-PCM water in PySCF, 2 runs (3 to 5 atoms): 18 to 40 s each on 8 vCPUs (AMD EPYC).", "relaxation of the likeliest forms by B3LYP-D4 in C-PCM water, in PySCF, 2 runs (3 to 5 atoms): 17 to 33 s each on 4 vCPUs (AMD EPYC).", "vibrations by B3LYP-D4 in C-PCM water, in PySCF, 2 runs (3 to 5 atoms): 5 to 11 s each on 4 vCPUs (AMD EPYC).", "def2-TZVPD single points in PySCF, in four functionals in SMD water, and in ωB97M-V also in C-PCM and a vacuum, 20 runs (3 to 25 atoms): 11 to 1,209 s each on 4 vCPUs (AMD EPYC, Intel Xeon).", "vibrations by B3LYP-D4 in C-PCM water, in PySCF, 2 runs (23 to 25 atoms): 770 to 1,014 s each on 16 vCPUs (AMD EPYC, Intel Xeon).", "a search of outer waters by a learned potential (OrbMol-v2, with a cheap continuum), 5 runs (41 to 61 atoms): 557 to 1,137 s each on 32 vCPUs (AMD EPYC).", "relaxation with outer waters by B3LYP-D4 in C-PCM water, in PySCF, 2 runs (59 to 61 atoms): 1,186 to 2,234 s each on 32 vCPUs (AMD EPYC, Intel Xeon).", "vibrations with outer waters by B3LYP-D4 in C-PCM water, in PySCF, 11 runs (41 to 61 atoms): 809 to 2,794 s each on 32 vCPUs (AMD EPYC, Intel Xeon).", "def2-TZVPD single points in PySCF, in three functionals in SMD water, 2 runs (59 to 61 atoms): 1,199 to 1,807 s each on 32 vCPUs (AMD EPYC, Intel Xeon).", "relaxation with outer waters by B3LYP-D4 in C-PCM water, in PySCF, 3 runs (41 atoms): 406 to 604 s each on 16 vCPUs (AMD EPYC).", "def2-TZVPD single points in PySCF, in three functionals in SMD water, 3 runs (41 atoms): 702 to 901 s each on 8 vCPUs (AMD EPYC, Intel Xeon).", "relaxation of the likeliest forms by B3LYP-D4 in C-PCM water, in PySCF (25 atoms): 1,436 s on 16 vCPUs (Intel Xeon)."]}